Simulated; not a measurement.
{"formula": "FePO4", "space_group": "P6_3mc", "property": "effective masses", "method": {"name": "r²SCAN+U without spin–orbit coupling or phonons, as the bare bands' conductivity masses, averaged over each edge's carriers at 300 K", "program": "The DFT code and BoltzTraP2 26.3.1"}, "notes": ["A carrier's mass is the harmonic mean over directions.", "The distance to the next band is the least at one k-point, among the states within 0.1 eV of the edge.", "The masses are averaged over magnetic domains.", "The moments are held in their order, which a real crystal may have lost at 300 K. Another order, even of nearly the same energy, can halve or double a heavy mass.", "These masses can depend strongly on the U, and with the same U two codes differed by a quarter in one of our tests. Real carriers in such a crystal may hop as small polarons, which are left out.", "The remaining notes are on the crystal's structure and ground state.", "In our tests on oxides, the gap in r²SCAN with a U missed measured ones by 0.5 eV on average, and was about as often too wide as too narrow.", "r²SCAN+U can choose the wrong magnetic order, or give one to a crystal that really has none."], "caution": "Some of these results are doubtful; see the notes after them.", "values": {"electron_mass_mₑ": 5.9, "electron_masses_by_direction_mₑ": {"in the ab plane": 7.2, "along c": 4.3}, "electron_density_of_states_mass_mₑ": 6.3, "effective_density_of_conduction_states_at_300_K_per_cm3": 4e+20, "distance_to_the_next_conduction_band_of_its_spin_eV": 0.0, "hole_mass_mₑ": 5.5, "hole_masses_by_direction_mₑ": {"in the ab plane": 5.0, "along c": 6.8}, "hole_density_of_states_mass_mₑ": 12, "effective_density_of_valence_states_at_300_K_per_cm3": 1.1e+21, "distance_to_the_next_valence_band_of_its_spin_eV": 0.0}, "structure": {"cell": {"a": 5.516, "c": 8.986}, "sites": [["Fe", "2b", "1/3", "2/3", 0], ["P", "2b", "1/3", "2/3", 0.3756], ["O", "2b", "1/3", "2/3", 0.2059], ["O", "6c", 0.4838, 0.5162, 0.4321]], "relaxed_in": "r²SCAN+U (U = 2.5 eV on Fe)", "starting_structure": "a calculated one from the Alexandria database"}, "ground_state": {"method": "r²SCAN+U", "program": "dft", "energy_above_hull_meV_per_atom": 53, "magnetic_order": "antiferromagnetic"}, "notes_on_the_results": {"notes": ["Two bands of one spin meet at the valence top, to within 5 meV.", "The magnetic cell is twice as large as the crystal's primitive cell. That folds the bands, so the next band can be the same one, brought from another wavevector.", "The remaining notes are on the crystal's structure and ground state.", "The crystal lies 53 meV per atom above another structure of this formula, one from the Materials Project in space group P-1.", "Another structure of this formula, a measured one (COD 1518115) in space group P3_121, lies 36 meV per atom below the crystal."], "on_the_method": {"known_error": "We have no test on magnets or on bands as narrow as its electrons' and holes', whose masses depend strongly on the functional and the U, and whose real carriers often hop as small polarons."}}, "run_times": {"this_property": ["r²SCAN+U single point with band energies, 6 runs (24 atoms, 120 k-points, spin-polarised): from 36 s (bands at 1 k-point) to 4.0 min (bands at 320 k-points) on 16 vCPUs (Intel Xeon), summing to 15 min.", "BoltzTraP2, band interpolation and Boltzmann transport (24 atoms, 30 bands, 360 irreducible k-points): 7 s on 4 vCPUs (AMD EPYC).", "Together these used 3.9 vCPU-hours."]}}